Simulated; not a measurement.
{"formula": "Pd2RhO6", "space_group": "P4_2/mnm", "property": "plasma frequency and Fermi velocity", "method": {"name": "r²SCAN", "program": "The DFT code and BoltzTraP2 26.3.1", "known_error": "In our tests on 28 metals, its plasma frequencies missed the measured ones by 13% in the median and were mostly too high, most of all in the magnets Fe and FeSn, at 1.7 and 2.6 times the measured."}, "notes": ["BoltzTraP2 interpolated the bands from 264 irreducible k-points. The sums over the Fermi surface are at 300 K, without spin–orbit coupling. The plasma frequency is Drude's, unscreened. All electrons are taken to have one mean free path λ, which isn't calculated. Correlations that make electrons heavier are left out.", "These are the figures of the magnetic order that is given, and can change much with that order.", "The remaining notes are on the crystal's structure and ground state.", "Without a U, r²SCAN can turn an insulating oxide or halide with moments into a metal.", "r²SCAN can give a metal moments that are too large, or that the real one lacks, and can choose the wrong order."], "caution": "The crystal's structure or ground state is in some doubt; see the notes after the results.", "values": {"plasma_frequency_eV": 2.68, "rms_fermi_velocity_1e5_m_per_s": 2.78, "resistivity_times_mean_free_path_1e-16_ohm_m2": 22.3, "lowest_plasma_frequency_eV": 2.56, "highest_plasma_frequency_eV": 2.73, "resistivity_times_mean_free_path_along_best_axis_1e-16_ohm_m2": 22.2, "resistivity_times_mean_free_path_along_worst_axis_1e-16_ohm_m2": 22.3, "spin_polarisation_of_current_percent": 37}, "structure": {"cell": {"a": 4.519, "c": 9.377}, "sites": [["Pd", "4e", 0, 0, 0.333], ["Rh", "2a", 0, 0, 0], ["O", "4f", 0.3026, 0.3026, 0], ["O", "8j", 0.3087, 0.3087, 0.3349]], "relaxed_in": "r²SCAN", "starting_structure": "a calculated one from the Alexandria database"}, "ground_state": {"method": "r²SCAN", "program": "dft", "energy_above_hull_meV_per_atom": 31, "magnetic_order": "ferromagnetic", "kind_of_order_is_decided_in_this_method": false}, "notes_on_the_results": {"notes": ["The plasma frequency is 2.73 eV in the ab plane and 2.56 along c, with a root mean square of 2.68.", "The resistivity times λ is 22.3 × 10⁻¹⁶ Ω m² in the ab plane and 22.2 along c, with a harmonic mean of 22.3.", "The mean plasma frequency is 2.21 eV for the majority spin and 1.51 eV for the minority spin, which add in squares. In these sums the two spins have 0.10 and 0.27 states per eV and atom, with root-mean-square velocities of 4.41 and 1.84 × 10⁵ m/s. With one relaxation time, the current's spin polarisation is 37%, in favour of the majority spin.", "The remaining notes are on the crystal's structure and ground state.", "The magnetic order is undecided, since the lowest states are too close to rank with confidence.", "The ground state leaves out spin–orbit coupling, which is strong on Rh, and can change or remove the moments, and with them the order and any gap."]}, "run_times": {"this_property": ["r²SCAN single point with band energies, 5 runs (18 atoms, 512 k-points, spin-polarised): from 15 s (bands at 50 k-points) to 40 s (bands at 320 k-points) on 16 vCPUs, summing to 2.6 min.", "BoltzTraP2, band interpolation and Boltzmann transport, 3 runs (18 atoms, 16 bands): from 6 s (50 irreducible k-points) to 7 s (264 irreducible k-points) on 4 vCPUs (AMD EPYC), summing to 19 s.", "Together these used 44 vCPU-minutes."]}}